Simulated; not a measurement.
{"formula": "Zr2Bi", "space_group": "Cmcm", "property": "Bader charges", "method": {"name": "r²SCAN, with Bader's analysis of the density", "program": "our DFT code", "known_error": "In our tests on over 100 crystals, our DFT code's and VASP's mean charges of an element differed by 0.01 e in the median, and by about 0.3 e at most, in perchlorates, where our DFT code's match a calculation with all the electrons."}, "notes": ["Sites are numbered by element in the order of the structure's list, and are given only where an element's atoms differ by 0.05 e or more.", "A Bader charge is not an oxidation state: in a salt it's usually smaller, and in an alloy it also counts how the atoms share the space.", "Our own script averages the atoms' charges, and gives any maximum of the density on a bond between two like atoms of a non-metal or metalloid to those atoms.", "Electrons between the atoms, as in an electride, count as an atom's unless the density has a maximum there.", "The values leave out spin–orbit coupling."], "caution": "The crystal's structure or ground state is in some doubt; see the notes after the results.", "values": {"mean_charges_e": {"Zr": 0.65, "Bi": -1.3}, "charges_of_unlike_sites_e": {"Zr1": 0.73, "Zr2": 0.57}, "mean_basin_volumes_Å3": {"Zr": 19.8, "Bi": 30.4}}, "structure": {"cell": {"a": 3.889, "b": 14.645, "c": 4.918}, "sites": [["Zr", "4c", 0, 0.0712, 0.25], ["Zr", "4c", 0, 0.7417, 0.25], ["Bi", "4c", 0, 0.4023, 0.25]], "relaxed_in": "r²SCAN", "starting_structure": "a calculated one from the Open Quantum Materials Database"}, "ground_state": {"method": "r²SCAN", "program": "our DFT code", "energy_above_hull_meV_per_atom": 53, "magnetic_order": "ferromagnetic", "kind_of_order_is_decided_in_this_method": false}, "notes_on_the_results": {"notes": ["The remaining notes are on the crystal's structure and ground state.", "The crystal lies 53 meV per atom above another structure of this formula, one built by analogy with a form of Zr₂Sb, in space group I4/mmm.", "The magnetic order is undecided, since the lowest states are too close to rank with confidence. DFT often gives a metal weak moments that the real one lacks, so this one's may not be real."]}, "run_times": {"this_property": ["Our DFT code, r²SCAN single point with Bader charges (6 atoms, 640 k-points, spin-polarised): 2.1 min on 4 vCPUs (Intel Xeon)."]}}